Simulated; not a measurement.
{"reaction": "SiI4 + NH3 → SiI3(NH2) + HI", "what": "Exchange of I in silicon tetraiodide with NH3, in the gas", "ligands": {"NH2": "amido"}, "about": "Each species is calculated as one uncharged molecule in vacuum, in its lowest form found, whatever its form in a real solid, liquid or vapour. Molecules are chosen to fill series, and some have never been made.", "series": ["Exchange of I in MI4 with NH3, in the gas", "Exchange of X in SiX4 with NH3, in the gas", "Exchange of I in SiI4 with a co-reactant, in the gas"], "method": {"program": "The DFT code, in Gaussian basis sets, with all electrons and scalar relativity (X2C).", "structures": "Shapes, conformers and spins were searched with the learned potential OrbMol-v2. The lowest few of each spin were then relaxed in PBE0-D3(BJ), which also gave the harmonic vibrations. That used x2c-TZVPPall on C and H, and the energies' basis on other atoms.", "energies": "Single points on those structures, each with a search for lower electronic states, in x2c-TZVPPall (quadruple zeta from K on) with added diffuse functions, and with no counterpoise correction. Open shells are unrestricted, and so is a singlet where that lowers it. Each species has the spin that is lowest in ωB97M-V, which is the main method. ωB97M(2) is a double hybrid.", "CCSD(T)": "On restricted Hartree–Fock orbitals, in x2c-TZVPPall, plus MP2's change on going to x2c-QZVPPall with added diffuse functions. Hf to Hg instead have cc-pwCVTZ-PP and cc-pwCVQZ-PP, with core potentials. The valence is correlated, with any shells just under it, and the rest is frozen. It isn't extrapolated to a complete basis.", "thermal_terms": "An ideal gas at 1 bar, of rigid rotors with PBE0-D3(BJ)'s unscaled harmonic vibrations. The entropy of modes under about 100 cm⁻¹ is damped by Grimme's formula. Only one conformer counts, so entropies and free energies of floppy molecules are rough. All the methods share these terms, and the spin–orbit shift.", "charges_and_bond_orders": "Intrinsic charges and spin populations come from the DFT code's own form of intrinsic atomic orbitals, and bond orders are Wiberg–Mayer indices in similar orbitals.", "spin_orbit_coupling": "Its shift is that of self-consistent two-component PBE0, in a triple-zeta basis with spin–orbit core potentials on heavy atoms. A light degenerate radical has its first-order lowering instead, and a free F, Cl or Br atom has its hydride's shift plus that lowering (an atom's from the DFT code's built-in PBE atom)."}, "check_against_measurements": "On 30 measured exchange enthalpies (nearly all the mean, per ligand, of replacing all of a centre's halides, methyls or hydrides with HF or water), ωB97M-V is off by a mean of 5 kJ/mol (11%), and passes the marks that were set beforehand. Its changes between like molecules are 19% off, and 58 of the 58 clear ones have the right sign. The other methods' mean errors are PBE0-D3(BJ) 15% on 32, r²SCAN-D4 10% on 32, ωB97M(2) 9.7%, CCSD(T) 7.6%. Cases that the two ωB97M functionals were probably fitted to don't count for those.", "check_of_the_search": "Of 139 random reactions that were searched again, with 2.5 times the effort and other random starts, 0 of 263 species and 2 of 32 saddles came out over 4 kJ/mol lower. The largest fall in a barrier was 41 kJ/mol (13%). The reaction enthalpies moved by a mean of 0.1 kJ/mol (0.04%). That leaves out 1 whose repeat hadn't ended.", "products_less_reactants": {"enthalpy_at_298_K_kJ_per_mol": {"ωB97M-V": 6.4, "PBE0-D3(BJ)": 17.1, "r²SCAN-D4": 9.7, "ωB97M(2)": 11.2, "CCSD(T)": 8.9}, "agreement": "The 5 values agree on its sign. They span 11 kJ/mol, or 169% of ωB97M-V's.", "its_parts_kJ_per_mol": {"ωB97M-V electronic energy": 15.7, "spin–orbit shift": 1.9, "PBE0-D3(BJ) zero-point energy": -10.4, "heating to 298 K": -0.9}, "PBE0-D3(BJ)_entropy_at_298_K_J_per_mol_K": 25, "ωB97M-V_Gibbs_energy_at_1_bar_kJ_per_mol": {"298 K": -1, "500 K": -8, "700 K": -16}, "D3(BJ)_dispersion's_part_of_PBE0's_value_kJ_per_mol": 4.1}, "barrier": {"path": "One step, in the reactant's spin, in which one molecule of the co-reactant binds to the centre, and passes a hydrogen to the leaving ligand's donor atom. No other mechanism was searched, and one may be faster. Any complex of the two reactants isn't calculated here. Where a Lewis acid meets a base such as NH3 or H2O, the barrier from their complex can be higher by 100 kJ/mol or more.", "no_result": "In 48 tries the learned potential OrbMol-v2 found no saddle point that joins these reactants and products. That doesn't show that there is none."}, "species": [{"species": "SiI4", "name": "silicon tetraiodide", "formula": "I4Si", "spin": "singlet", "starts_relaxed": {"by the learned potential": 16, "by DFT, until clearly higher": 3}, "in_PBE0-D3(BJ)": {"bonds_to_the_centre": [{"ligand": "I", "count": 4, "distances_Å": {"Si–I": 2.431}, "bond_order": 0.96, "relaxed_force_constant_N_per_m": 180, "ligand's_intrinsic_charge_e": -0.11}], "angles_degrees": {"I–Si–I": [109, 110]}, "centre's_charge_e": {"intrinsic": 0.43, "Bader": 2.06}, "dipole_moment_D": 0.0, "highest_filled_level_eV": -7.71, "orbital_gap_eV": 5.07, "zero_point_energy_kJ_per_mol": 10.8, "entropy_at_298_K_J_per_mol_K": 401, "strongest_harmonic_infrared_bands_[cm⁻¹,km/mol]": [[412, 295]], "atoms_Å": "Si 0.000 0.000 0.000; I -1.613 -1.079 -1.464; I 2.185 0.000 -1.063; I -0.695 2.290 0.425; I 0.121 -1.213 2.103"}}, {"species": "NH3", "name": "ammonia", "formula": "H3N", "smiles": "N", "spin": "singlet"}, {"species": "SiI3(NH2)", "name": "aminotriiodosilane", "formula": "H2I3NSi", "spin": "singlet", "starts_relaxed": {"by the learned potential": 24, "by DFT, until clearly higher": 3}, "in_PBE0-D3(BJ)": {"bonds_to_the_centre": [{"ligand": "I", "count": 2, "distances_Å": {"Si–I": 2.431}, "bond_order": 0.96, "relaxed_force_constant_N_per_m": 182, "ligand's_intrinsic_charge_e": -0.14}, {"ligand": "I", "count": 1, "distances_Å": {"Si–I": 2.451}, "bond_order": 0.91, "relaxed_force_constant_N_per_m": 168, "ligand's_intrinsic_charge_e": -0.17}, {"ligand": "NH2", "count": 1, "distances_Å": {"Si–N": 1.694}, "bond_order": 0.91, "relaxed_force_constant_N_per_m": 410, "ligand's_intrinsic_charge_e": -0.31}], "angles_degrees": {"I–Si–I": [108, 112], "I–Si–N": [107, 115]}, "centre's_charge_e": {"intrinsic": 0.77, "Bader": 2.45}, "dipole_moment_D": 1.96, "highest_filled_level_eV": -7.46, "orbital_gap_eV": 5.59, "zero_point_energy_kJ_per_mol": 77.0, "entropy_at_298_K_J_per_mol_K": 413, "strongest_harmonic_infrared_bands_[cm⁻¹,km/mol]": [[414, 120], [424, 251], [842, 67], [892, 80], [1559, 74]], "atoms_Å": "Si 0.000 0.000 0.000; I -0.678 -1.554 -1.743; I 0.338 2.247 -0.865; I -1.802 0.099 1.659; N 1.492 -0.536 0.595; H 2.044 0.072 1.180; H 1.622 -1.510 0.820"}}, {"species": "HI", "name": "hydrogen iodide", "formula": "HI", "smiles": "I", "spin": "singlet"}], "run_times": ["search over shapes, conformers and spins, with the learned potential OrbMol-v2, 4 runs (2 to 7 atoms): 10 to 32 s each on 4 vCPUs (AMD EPYC).", "PBE0-D3(BJ) relaxations and vibrations, in the DFT code, 2 runs (5 to 7 atoms): 458 to 470 s each on 8 vCPUs (AMD EPYC).", "single points in four functionals, with PBE0's charges and bond orders, in the DFT code, 2 runs (5 to 7 atoms): 96 to 102 s each on 8 vCPUs (AMD EPYC).", "PBE0-D3(BJ) relaxations and vibrations, in the DFT code, 2 runs (2 to 4 atoms): 7 to 9 s each on 4 vCPUs (AMD EPYC).", "single points in four functionals, with PBE0's charges and bond orders, in the DFT code, 2 runs (2 to 4 atoms): 8 to 15 s each on 4 vCPUs (AMD EPYC).", "PBE0 single points without and with spin–orbit coupling, in the DFT code, 4 runs (2 to 7 atoms): 3 to 20 s each on 4 vCPUs (AMD EPYC).", "CCSD(T) in a triple-zeta basis, and MP2 in a quadruple-zeta one, in the DFT code, 2 runs (5 to 7 atoms): 61 to 72 s each on 16 vCPUs (AMD EPYC).", "CCSD(T) in a triple-zeta basis, and MP2 in a quadruple-zeta one, in the DFT code, 2 runs (2 to 4 atoms): 3 s each on 4 vCPUs (AMD EPYC).", "search for the saddle point, with the learned potential OrbMol-v2 (9 atoms): 189 s on 4 vCPUs (AMD EPYC)."]}